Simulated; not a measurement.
{"material": "amorphous Ga₂O₃ on monolayer WSe₂", "family": "amorphous insulators on monolayer channels", "design": {"channel": "WSe2", "host": "Ga", "guest": null, "share": 0.5, "nitrogen": 0}, "what": "one periodic stack of amorphous Ga₂O₃ and monolayer WSe₂, with two interfaces", "formula": "Ga58W12H8O91Se24", "method": "A stack is periodic, with one perfect trigonal prismatic sheet of 12 formula units between the two faces of a film of the insulator. The film was melted and quenched alone by the learned potential PET-MAD, with every mass set to 25 u, and four hydrogens on each face, which extra anions balance (two H₂O in an oxide). Restraints kept it within 21 Å, the anions apart, and each hydrogen on an anion near its face. That potential, with D3's dispersion, laid the sheet on the film and set the stack's height. Then r²SCAN+rVV10 relaxed its atoms for up to about eight steps at Γ, and r²SCAN at one other k-point lined up the sheet and the film's middle by the potentials at their atoms. The insulator's edges are medians over 6 cells of the glass alone, which PET-MAD quenched and r²SCAN relaxed. They are from PBE0 with 1/ε∞ of exact exchange, in one snapshot of PET-MAD's zero-point and 300 K vibrations. The sheet is cut from the 2H crystal, as r²SCAN+rVV10 relaxes that. Its edges are the free sheet's in HSE06, each moved as spin–orbit coupling moves r²SCAN's. The code is our DFT code, but for the crystal, the spin–orbit shifts and the glass's ε∞, which are VASP's.", "check_against_measurements": {"summary": "This method failed its check, against 20 barriers for holes by photoemission on MoS₂ and WS₂ of one or more layers. A change of insulator was 1.31 eV off (root mean square), where 0.5 was allowed and predicting no change gives 1.28. The values were 1.0 eV off, and the worst, one each of TiO₂ and ZnO, 2.5 eV. Three changes of channel on silica were 0.95 eV off, against 0.57. Six conduction edges by internal photoemission were from 0.4 eV too low to 1.4 eV too high. These figures are from before hydrogen was tethered to the anions in the melt. The channel's gap, which the barrier for electrons subtracts, is unchecked, as are the density, the permittivity and the bonds.", "properties": {}}, "caveats": ["The barriers rest on the dipoles of the film's faces, which the potential and the assumed amount of hydrogen set, and the standard errors leave that out. The potential feels no long-range field, and nothing keeps a film unpolarised. So a stack's barriers are for the film's middle, between faces whose own can differ by 2 eV. An insulator that is grown on a sheet may meet it quite differently, and its screening of the sheet's gap isn't included.", "A stack has a gap if r²SCAN gives it over 0.3 eV at its one k-point. The others are averaged in, and the mean is unsound if they are the majority.", "By our own rule, a cell is partly crystallised if its cations' strongest Bragg peak is over half a perfect crystal's. Glassy ones have 0.15 to 0.4 of it, and some lie between.", "The hybrid's gaps of these glasses can miss those of real films by about 2 eV either way. Silica's is 9.9 eV against a measured 8.9 (Afanas'ev and Stesmans, 2000).", "The quick quench leaves defects in some films, such as molecules of water, or silicon with under four anions."], "this_stack": {"electron_barrier_ev": -0.845, "hole_barrier_ev": 3.768, "r2scan_gap_at_one_k_point_ev": 1.183}, "mean_of_all_stacks": {"electron_barrier_ev": -0.771, "hole_barrier_ev": 3.694, "percent_with_a_gap": 100.0}, "partly_crystallised": false, "strongest_bragg_peak_of_the_cations": 0.196, "closest_pair_across_without_hydrogen": {"atoms": "Se–O", "angstrom": 2.7}, "hydrogens_on_no_anion": 0, "oxygens_with_two_or_more_hydrogens": 1, "quench_ps": 15.3, "structure_from_learned_potential": {"lattice_angstrom": [[11.424, 0.0, 0.0], [-5.712, 9.894, 0.0], [0.0, 0.0, 25.593]], "sites_fractional": [["W", 0.1676, 0.6673, 0.0649], ["Se", 0.8337, 0.3324, 0.0003], ["Se", 0.8339, 0.3333, 0.1302], ["W", 0.3341, 0.0, 0.0649], ["Se", 0.0007, 0.6662, 0.9995], ["Se", 0.0015, 0.6701, 0.1281], ["W", 0.1668, 0.1647, 0.0656], ["Se", 0.83, 0.8307, 0.0005], ["Se", 0.8363, 0.8336, 0.1308], ["W", 0.3322, 0.4972, 0.0677], ["Se", 0.0004, 0.1652, 0.0005], ["Se", 0.0007, 0.1661, 0.1307], ["W", 0.5007, 0.8319, 0.0666], ["Se", 0.1684, 0.4988, 0.001], ["Se", 0.1634, 0.4993, 0.1306], ["W", 0.5007, 0.332, 0.0665], ["Se", 0.1688, 0.001, 0.9992], ["Se", 0.1669, 0.9982, 0.1302], ["W", 0.6668, 0.6647, 0.0674], ["Se", 0.3343, 0.3331, 0.0017], ["Se", 0.3326, 0.3298, 0.1317], ["W", 0.834, 0.9992, 0.0658], ["Se", 0.4987, 0.6613, 0.0041], ["Se", 0.4994, 0.6654, 0.1327], ["W", 0.6673, 0.1655, 0.0656], ["Se", 0.3362, 0.8327, 0.0004], ["Se", 0.3331, 0.8338, 0.1302], ["W", 0.834, 0.4997, 0.0653], ["Se", 0.5017, 0.1672, 0.0005], ["Se", 0.5004, 0.1646, 0.1308], ["W", 0.0014, 0.8352, 0.0638], ["Se", 0.6662, 0.4994, 0.0012], ["Se", 0.6689, 0.4983, 0.1317], ["W", 0.9996, 0.3317, 0.0655], ["Se", 0.6665, 0.9976, 0.0011], ["Se", 0.6681, 0.9998, 0.1314], ["O", 0.4369, 0.2428, 0.7559], ["Ga", 0.1241, 0.232, 0.5155], ["Ga", 0.7973, 0.4526, 0.7122], ["O", 0.0996, 0.7079, 0.5671], ["O", 0.8017, 0.9635, 0.8519], ["Ga", 0.0092, 0.3521, 0.3313], ["Ga", 0.4235, 0.5569, 0.3649], ["O", 0.8739, 0.8523, 0.7647], ["Ga", 0.2662, 0.6694, 0.7026], ["O", 0.9047, 0.6087, 0.4943], ["O", 0.3991, 0.2916, 0.4529], ["Ga", 0.0996, 0.68, 0.2464], ["O", 0.4925, 0.6707, 0.6072], ["O", 0.7371, 0.9161, 0.5947], ["Ga", 0.0063, 0.647, 0.6318], ["O", 0.7641, 0.1746, 0.4259], ["O", 0.6176, 0.9814, 0.5217], ["O", 0.5544, 0.8744, 0.8155], ["O", 0.6885, 0.7307, 0.6838], ["O", 0.9701, 0.4918, 0.8258], ["O", 0.9473, 0.5354, 0.2166], ["O", 0.7067, 0.0132, 0.7195], ["Ga", 0.8878, 0.0958, 0.7031], ["O", 0.356, 0.1915, 0.6452], ["O", 0.1345, 0.2716, 0.4435], ["Ga", 0.5483, 0.8116, 0.5576], ["Ga", 0.7161, 0.0231, 0.7953], ["O", 0.4802, 0.0326, 0.7347], ["O", 0.0611, 0.0128, 0.2957], ["O", 0.7681, 0.3028, 0.7546], ["Ga", 0.5796, 0.2092, 0.7412], ["Ga", 0.1834, 0.2834, 0.7897], ["Ga", 0.9292, 0.0211, 0.3332], ["Ga", 0.229, 0.5442, 0.5551], ["Ga", 0.0035, 0.8721, 0.4294], ["Ga", 0.4658, 0.3562, 0.6974], ["O", 0.8371, 0.3155, 0.3121], ["Ga", 0.2615, 0.2421, 0.4011], ["O", 0.9647, 0.2682, 0.6762], ["Ga", 0.3383, 0.311, 0.5879], ["O", 0.1173, 0.8422, 0.2591], ["O", 0.9602, 0.5075, 0.6827], ["Ga", 0.1728, 0.4588, 0.4404], ["O", 0.9605, 0.1849, 0.3586], ["O", 0.2284, 0.1569, 0.5344], ["Ga", 0.9034, 0.3106, 0.799], ["O", 0.2841, 0.9711, 0.5776], ["Ga", 0.219, 0.8217, 0.8083], ["O", 0.4733, 0.9618, 0.6272], ["Ga", 0.9081, 0.6098, 0.8159], ["O", 0.8464, 0.7977, 0.4701], ["O", 0.3486, 0.734, 0.5511], ["O", 0.0322, 0.5777, 0.311], ["O", 0.4605, 0.068, 0.4545], ["O", 0.9818, 0.0079, 0.4029], ["Ga", 0.9511, 0.9858, 0.8161], ["O", 0.3215, 0.6454, 0.3475], ["O", 0.5273, 0.7712, 0.9103], ["O", 0.2838, 0.5208, 0.6949], ["O", 0.4476, 0.5755, 0.283], ["Ga", 0.1465, 0.9723, 0.5428], ["O", 0.209, 0.6839, 0.7662], ["Ga", 0.1651, 0.5563, 0.8197], ["O", 0.1584, 0.3977, 0.2881], ["Ga", 0.0114, 0.8422, 0.7272], ["Ga", 0.6035, 0.0218, 0.4518], ["O", 0.5378, 0.2103, 0.5621], ["O", 0.9414, 0.749, 0.6661], ["O", 0.2469, 0.0831, 0.3786], ["O", 0.3598, 0.5339, 0.4385], ["Ga", 0.0162, 0.604, 0.3803], ["O", 0.0899, 0.3735, 0.8016], ["Ga", 0.6477, 0.8034, 0.8595], ["Ga", 0.1561, 0.3626, 0.6653], ["O", 0.1181, 0.5199, 0.4986], ["O", 0.6319, 0.6583, 0.8213], ["Ga", 0.2787, 0.0932, 0.7786], ["O", 0.9367, 0.1308, 0.5069], ["Ga", 0.791, 0.0672, 0.554], ["O", 0.9112, 0.1282, 0.7759], ["O", 0.1632, 0.2381, 0.6186], ["O", 0.6819, 0.3387, 0.4874], ["O", 0.8069, 0.2255, 0.581], ["O", 0.0159, 0.7794, 0.373], ["O", 0.514, 0.5261, 0.7376], ["Ga", 0.5745, 0.581, 0.5788], ["O", 0.0037, 0.9104, 0.8775], ["Ga", 0.2849, 0.8163, 0.596], ["O", 0.1169, 0.4621, 0.6112], ["O", 0.1133, 0.8697, 0.483], ["O", 0.7271, 0.936, 0.4331], ["Ga", 0.4327, 0.0979, 0.6143], ["Ga", 0.2869, 0.5841, 0.2777], ["O", 0.1716, 0.7012, 0.4258], ["O", 0.5928, 0.7004, 0.3821], ["Ga", 0.6706, 0.7395, 0.4507], ["Ga", 0.8797, 0.7367, 0.5318], ["Ga", 0.643, 0.8773, 0.3661], ["O", 0.7565, 0.6675, 0.5858], ["O", 0.8469, 0.6503, 0.8753], ["Ga", 0.4077, 0.7636, 0.8621], ["O", 0.6265, 0.5501, 0.4503], ["Ga", 0.4915, 0.2222, 0.4904], ["O", 0.7858, 0.5671, 0.7605], ["Ga", 0.4493, 0.5226, 0.8066], ["O", 0.4559, 0.4511, 0.6403], ["O", 0.6252, 0.3418, 0.6858], ["O", 0.3043, 0.9937, 0.8264], ["Ga", 0.1597, 0.1161, 0.6714], ["Ga", 0.9311, 0.3706, 0.6261], ["Ga", 0.8537, 0.4676, 0.2764], ["O", 0.2298, 0.7229, 0.8657], ["O", 0.3149, 0.3744, 0.3525], ["Ga", 0.5354, 0.943, 0.6922], ["O", 0.5684, 0.6913, 0.5124], ["Ga", 0.4493, 0.467, 0.4793], ["O", 0.2656, 0.4065, 0.5369], ["O", 0.9785, 0.89, 0.5728], ["O", 0.3476, 0.5986, 0.8274], ["O", 0.3116, 0.9177, 0.3458], ["O", 0.7085, 0.4827, 0.2902], ["O", 0.5667, 0.22, 0.3618], ["Ga", 0.7548, 0.5019, 0.4526], ["Ga", 0.9013, 0.1132, 0.4302], ["O", 0.9613, 0.0026, 0.671], ["O", 0.1963, 0.7421, 0.6581], ["O", 0.8503, 0.4657, 0.5959], ["O", 0.8314, 0.4754, 0.3949], ["O", 0.2542, 0.6764, 0.2311], ["Ga", 0.4104, 0.0823, 0.3832], ["O", 0.1783, 0.9969, 0.7176], ["Ga", 0.094, 0.6777, 0.4942], ["Ga", 0.4871, 0.6258, 0.6784], ["O", 0.756, 0.1787, 0.8402], ["O", 0.1311, 0.1066, 0.8076], ["Ga", 0.741, 0.285, 0.3759], ["O", 0.7551, 0.9317, 0.3117], ["O", 0.0527, 0.449, 0.3924], ["O", 0.2021, 0.2632, 0.7177], ["O", 0.4942, 0.4177, 0.5437], ["O", 0.3394, 0.3536, 0.8258], ["O", 0.5048, 0.8984, 0.3965], ["Ga", 0.7105, 0.6817, 0.7505], ["O", 0.0445, 0.7722, 0.7888], ["Ga", 0.3224, 0.7855, 0.3822], ["Ga", 0.1474, 0.9108, 0.3255], ["O", 0.454, 0.7639, 0.7036], ["Ga", 0.834, 0.8325, 0.6315], ["Ga", 0.7261, 0.326, 0.5563], ["H", 0.0344, 0.9599, 0.2636], ["H", 0.2159, 0.3696, 0.3104], ["H", 0.6873, 0.5222, 0.261], ["H", 0.5269, 0.6591, 0.273], ["H", 0.0974, 0.9342, 0.8728], ["H", 0.9453, 0.8082, 0.8799], ["H", 0.7792, 0.1513, 0.8726], ["H", 0.7561, 0.6314, 0.8674]]}, "structure_after_r2scan": {"lattice_angstrom": [[11.424, 0.0, 0.0], [-5.712, 9.894, 0.0], [0.0, 0.0, 25.593]], "sites_fractional": [["W", 0.2067, 0.6598, 0.0608], ["Se", 0.8717, 0.3255, 0.9959], ["Se", 0.8723, 0.3262, 0.1267], ["W", 0.3714, 0.992, 0.0611], ["Se", 0.0389, 0.6594, 0.9957], ["Se", 0.0409, 0.6616, 0.1248], ["W", 0.2053, 0.1588, 0.0614], ["Se", 0.8671, 0.8229, 0.9977], ["Se", 0.8743, 0.827, 0.1279], ["W", 0.3705, 0.4903, 0.0628], ["Se", 0.0375, 0.1579, 0.9963], ["Se", 0.0389, 0.1596, 0.1268], ["W", 0.5385, 0.8254, 0.0623], ["Se", 0.2066, 0.4921, 0.996], ["Se", 0.2034, 0.4924, 0.1269], ["W", 0.5382, 0.3255, 0.0621], ["Se", 0.2055, 0.993, 0.9957], ["Se", 0.2053, 0.9922, 0.1266], ["W", 0.7053, 0.657, 0.0641], ["Se", 0.3721, 0.3261, 0.9967], ["Se", 0.3708, 0.3237, 0.1276], ["W", 0.8711, 0.9922, 0.0621], ["Se", 0.5397, 0.6561, 0.9996], ["Se", 0.537, 0.658, 0.1285], ["W", 0.7056, 0.1591, 0.0615], ["Se", 0.3739, 0.8264, 0.9962], ["Se", 0.371, 0.826, 0.1268], ["W", 0.8722, 0.4923, 0.0614], ["Se", 0.5388, 0.1597, 0.9964], ["Se", 0.5379, 0.1578, 0.1268], ["W", 0.0388, 0.827, 0.0609], ["Se", 0.7045, 0.4927, 0.9973], ["Se", 0.7064, 0.4895, 0.1281], ["W", 0.0384, 0.3257, 0.0612], ["Se", 0.7045, 0.9911, 0.9967], ["Se", 0.7052, 0.9931, 0.1274], ["O", 0.4359, 0.2491, 0.7546], ["Ga", 0.1161, 0.2332, 0.5165], ["Ga", 0.7958, 0.4608, 0.7125], ["O", 0.0915, 0.7099, 0.5673], ["O", 0.8031, 0.9613, 0.8502], ["Ga", 0.9947, 0.3529, 0.3318], ["Ga", 0.413, 0.5579, 0.3651], ["O", 0.868, 0.8566, 0.7651], ["Ga", 0.2601, 0.6732, 0.7033], ["O", 0.8948, 0.6101, 0.4954], ["O", 0.3912, 0.2933, 0.4548], ["Ga", 0.078, 0.6708, 0.2439], ["O", 0.4822, 0.6758, 0.6082], ["O", 0.7285, 0.9217, 0.5966], ["Ga", 0.0034, 0.6529, 0.6329], ["O", 0.7527, 0.1757, 0.4274], ["O", 0.6113, 0.9847, 0.5216], ["O", 0.5552, 0.8841, 0.8167], ["O", 0.6821, 0.736, 0.6842], ["O", 0.9621, 0.4977, 0.8232], ["O", 0.9185, 0.531, 0.2182], ["O", 0.7002, 0.0141, 0.7201], ["Ga", 0.8822, 0.1027, 0.7035], ["O", 0.351, 0.1969, 0.6466], ["O", 0.1262, 0.2733, 0.4449], ["Ga", 0.5378, 0.818, 0.5591], ["Ga", 0.721, 0.0281, 0.7974], ["O", 0.4748, 0.054, 0.708], ["O", 0.0523, 0.0097, 0.2984], ["O", 0.7603, 0.3079, 0.7541], ["Ga", 0.5766, 0.2157, 0.7368], ["Ga", 0.164, 0.2787, 0.7915], ["Ga", 0.9208, 0.0228, 0.3348], ["Ga", 0.2219, 0.5451, 0.5545], ["Ga", 0.9997, 0.8778, 0.4305], ["Ga", 0.4657, 0.3634, 0.696], ["O", 0.8213, 0.314, 0.314], ["Ga", 0.2526, 0.2436, 0.4032], ["O", 0.9558, 0.2717, 0.6741], ["Ga", 0.3336, 0.3127, 0.5888], ["O", 0.1021, 0.8351, 0.2587], ["O", 0.9572, 0.5126, 0.6827], ["Ga", 0.1631, 0.4591, 0.4407], ["O", 0.9496, 0.1864, 0.3597], ["O", 0.2208, 0.1582, 0.5357], ["Ga", 0.8962, 0.3139, 0.7995], ["O", 0.2725, 0.9728, 0.5845], ["Ga", 0.2142, 0.8273, 0.8069], ["O", 0.4717, 0.95, 0.6192], ["Ga", 0.9026, 0.6172, 0.8159], ["O", 0.8396, 0.8019, 0.4707], ["O", 0.3386, 0.7337, 0.5483], ["O", 0.0173, 0.5742, 0.312], ["O", 0.4482, 0.0664, 0.4575], ["O", 0.9703, 0.0092, 0.4044], ["Ga", 0.9529, 0.9651, 0.8231], ["O", 0.3093, 0.6452, 0.348], ["O", 0.5182, 0.7644, 0.9089], ["O", 0.2762, 0.5235, 0.6953], ["O", 0.4328, 0.5737, 0.2841], ["Ga", 0.1403, 0.974, 0.5454], ["O", 0.1912, 0.6842, 0.7647], ["Ga", 0.1579, 0.5615, 0.8199], ["O", 0.1444, 0.3967, 0.2893], ["Ga", 0.0052, 0.8485, 0.7271], ["Ga", 0.5925, 0.0229, 0.4523], ["O", 0.525, 0.2083, 0.5662], ["O", 0.9365, 0.7528, 0.6668], ["O", 0.2314, 0.0803, 0.3853], ["O", 0.3503, 0.5356, 0.4396], ["Ga", 0.0039, 0.6018, 0.3815], ["O", 0.083, 0.3772, 0.8081], ["Ga", 0.6433, 0.8047, 0.8594], ["Ga", 0.1474, 0.366, 0.6657], ["O", 0.1073, 0.5186, 0.4991], ["O", 0.6225, 0.6599, 0.8196], ["Ga", 0.2761, 0.1036, 0.7785], ["O", 0.928, 0.133, 0.5078], ["Ga", 0.7823, 0.0709, 0.5546], ["O", 0.9054, 0.1483, 0.7747], ["O", 0.1589, 0.2432, 0.6194], ["O", 0.6681, 0.3393, 0.4902], ["O", 0.7965, 0.2281, 0.5815], ["O", 0.0035, 0.7775, 0.3748], ["O", 0.5073, 0.5285, 0.7365], ["Ga", 0.5656, 0.5878, 0.5784], ["O", 0.9992, 0.9042, 0.886], ["Ga", 0.2785, 0.8166, 0.5944], ["O", 0.1108, 0.4658, 0.6109], ["O", 0.1052, 0.8719, 0.4853], ["O", 0.7159, 0.9366, 0.4337], ["Ga", 0.4276, 0.093, 0.6209], ["Ga", 0.2726, 0.5833, 0.2778], ["O", 0.1603, 0.7019, 0.4268], ["O", 0.5807, 0.7013, 0.3838], ["Ga", 0.6628, 0.7429, 0.4519], ["Ga", 0.8716, 0.7404, 0.5324], ["Ga", 0.6316, 0.8774, 0.3669], ["O", 0.7473, 0.6736, 0.5863], ["O", 0.8531, 0.6561, 0.8784], ["Ga", 0.4041, 0.7675, 0.861], ["O", 0.6186, 0.554, 0.4523], ["Ga", 0.4789, 0.2204, 0.4936], ["O", 0.7831, 0.5755, 0.7603], ["Ga", 0.4392, 0.5233, 0.8051], ["O", 0.4486, 0.4568, 0.64], ["O", 0.6259, 0.3557, 0.6838], ["O", 0.3225, 0.002, 0.8168], ["Ga", 0.1527, 0.1206, 0.672], ["Ga", 0.9248, 0.3756, 0.6248], ["Ga", 0.8345, 0.4678, 0.2795], ["O", 0.2269, 0.73, 0.8639], ["O", 0.3065, 0.3747, 0.3544], ["Ga", 0.5376, 0.9429, 0.6858], ["O", 0.5614, 0.6976, 0.5141], ["Ga", 0.4407, 0.4684, 0.4797], ["O", 0.2583, 0.4072, 0.5375], ["O", 0.97, 0.8931, 0.5738], ["O", 0.3423, 0.6061, 0.8229], ["O", 0.2966, 0.9168, 0.3472], ["O", 0.6966, 0.4881, 0.301], ["O", 0.5509, 0.2157, 0.3649], ["Ga", 0.7439, 0.5018, 0.4546], ["Ga", 0.8894, 0.1138, 0.4309], ["O", 0.9537, 0.0062, 0.6717], ["O", 0.1931, 0.745, 0.6573], ["O", 0.8422, 0.4695, 0.596], ["O", 0.8201, 0.4732, 0.3976], ["O", 0.2339, 0.6689, 0.2305], ["Ga", 0.3936, 0.0792, 0.3863], ["O", 0.1718, 0.0031, 0.7183], ["Ga", 0.0829, 0.676, 0.4949], ["Ga", 0.4791, 0.6291, 0.6789], ["O", 0.7478, 0.1821, 0.8402], ["O", 0.123, 0.1033, 0.8102], ["Ga", 0.7265, 0.2842, 0.3774], ["O", 0.7467, 0.9325, 0.3137], ["O", 0.042, 0.4488, 0.3934], ["O", 0.1791, 0.2596, 0.7194], ["O", 0.4877, 0.4222, 0.5445], ["O", 0.3287, 0.3522, 0.8224], ["O", 0.4933, 0.9005, 0.3968], ["Ga", 0.7029, 0.6856, 0.7508], ["O", 0.0388, 0.7862, 0.7921], ["Ga", 0.3108, 0.7851, 0.3827], ["Ga", 0.1299, 0.899, 0.3246], ["O", 0.4479, 0.7681, 0.7058], ["Ga", 0.8262, 0.8381, 0.6318], ["Ga", 0.7121, 0.3265, 0.559], ["H", 0.0289, 0.9675, 0.264], ["H", 0.2004, 0.3665, 0.3102], ["H", 0.6436, 0.4894, 0.272], ["H", 0.5135, 0.65, 0.2703], ["H", 0.0941, 0.9386, 0.8935], ["H", 0.942, 0.8002, 0.8898], ["H", 0.7579, 0.1659, 0.8766], ["H", 0.7576, 0.6092, 0.886]]}, "definitions": "The barrier for holes is the channel's valence edge less the insulator's, and that for electrons is the insulator's conduction edge less the channel's. By our own rule, the glass's valence edge passes over one filled level for every 20 anions, which in oxides usually puts it 0.2 to 0.7 eV under the highest, and with nitrogen can put it further. Its conduction edge passes over up to as many empty levels that are spread over fewer than ten atoms.", "run_times": ["r²SCAN and HSE06 on the channel in our DFT code, 2 runs (3 to 12 atoms): 24 to 45 s each on 16 vCPUs (AMD EPYC, Intel Xeon).", "melt, quench and vibrations of the glass with PET-MAD, 6 runs (125 atoms): 2,142 to 2,286 s each on 4 vCPUs (AMD EPYC).", "r²SCAN relaxation of the glass in our DFT code, 6 runs (125 atoms): 135 to 645 s each on 16 vCPUs (AMD EPYC, Intel Xeon).", "levels of the glass in our DFT code, once with HSE06 and twice with dielectric-dependent PBE0, 6 runs (125 atoms): 434 to 827 s each on 16 vCPUs (AMD EPYC).", "melt and quench of the film with PET-MAD, 16 runs (157 atoms): 2,646 to 3,785 s each on 4 vCPUs (AMD EPYC).", "relaxation of the sheet on the film with PET-MAD and D3, 16 runs (193 atoms): 417 to 870 s each on 4 vCPUs (AMD EPYC).", "r²SCAN+rVV10 relaxation of the stack in our DFT code, 15 runs (193 atoms): 83 to 254 s each on 16 vCPUs (AMD EPYC, Intel Xeon).", "r²SCAN+rVV10 relaxation of the stack in our DFT code, with no result as it stopped with an error, 2 runs: 199 to 214 s each on 16 vCPUs (AMD EPYC)."]}